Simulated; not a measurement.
{"formula": "Mg5Au3", "space_group": "P6_3/mcm", "property": "relaxed structure and formation energy", "method": {"name": "r²SCAN", "program": "our DFT code", "known_error": "On alloys and other crystals with few anions or none in our tests, it missed measured formation enthalpies by 0.05 eV per atom and volumes by 1.5% on average. Its competing phases and elements may have used any of our builds. Put on one zero, their energies agreed within 0.13 meV per atom in nine of ten, but about one magnetic run in fifty ended in another state."}, "notes": ["A learned potential took the relaxation's first steps, and DFT finished it. No distortion of lower symmetry was looked for, except any that an order of spins or orbitals brings, so the crystal may be unstable against one.", "The values with spin–orbit coupling rest on a further run, with no atom moved. All the others leave it out. In our tests on six compounds, our DFT code and VASP differed by 0.01 eV per atom on average in the coupling's effect on the formation energy.", "The hull is built from a list of measured and predicted phases of these elements, in the same method. Most of those were relaxed by a learned potential and then loosely by DFT, which in a few left the potential's cell as it was.", "In our tests the cohesive energies of 22 transition metals missed by 0.4 eV per atom on average, and a compound carries its elements' errors in proportion.", "The states at the Fermi level are averaged over about 0.1 eV.", "A label such as Mg1 counts that element's sites, in the structure's order.", "The formation energy is relative to hcp Mg and fcc Au."], "structure": {"cell": {"a": 7.958, "c": 5.599}, "sites": [["Mg", "4d", "1/3", "2/3", 0], ["Mg", "6g", 0.2581, 0, 0.25], ["Au", "6g", 0.6137, 0, 0.25]], "relaxed_in": "r²SCAN", "before_relaxation": {"source": "a calculated one from the Alexandria database", "space_group": "P6_3/mcm", "cell": {"a": 8.01, "c": 5.677}, "sites": [["Mg", "4d", "1/3", "2/3", 0], ["Mg", "6g", 0.2547, 0, 0.25], ["Au", "6g", 0.6127, 0, 0.25]]}}, "values": {"formation_energy_eV_per_atom": -0.537, "energy_above_hull_meV_per_atom": 0, "cohesive_energy_eV_per_atom": 2.89, "band_gap_eV": 0.0, "states_at_fermi_level_per_eV_per_atom": 0.36, "unenhanced_sommerfeld_coefficient_mJ_per_K2_per_mol_of_atoms": 0.84, "density_g_per_cm3": 7.7, "volume_Å3_per_atom": 19.2, "magnetic_order": "none", "formation_energy_with_spin_orbit_eV_per_atom": -0.552, "band_gap_with_spin_orbit_eV": 0.0, "states_at_fermi_level_with_spin_orbit_per_eV_per_atom": 0.36, "dimensions_of_bonding": 3, "is_polar": false, "nearest_neighbours_Å": {"Mg–Au": 2.71, "Mg–Mg": 2.8}, "neighbours": {"Mg1": "8 Mg (2 at 2.80 and 6 at 3.31 Å) and 6 Au at 2.84 Å", "Mg2": "5 Au (2 at 2.71, 1 at 2.83 and 2 at 2.98 Å) and 10 Mg (4 at 3.31, 4 at 3.47 and 2 at 3.56 Å)", "Au": "9 Mg at 2.71 to 2.98 Å"}, "shortest_distances_of_other_pairs_Å": {"Au–Au": 3.33}, "lowest_mixture_of_other_formulas": [{"formula": "Mg2Au", "space_group": "Pnma", "share_of_atoms": 0.75, "formation_energy_eV_per_atom": -0.512}, {"formula": "MgAu", "space_group": "Pm-3m", "share_of_atoms": 0.25, "formation_energy_eV_per_atom": -0.61, "structure_is_from": "the Materials Project"}], "energy_above_that_mixture_meV_per_atom": -1}, "notes_on_the_results": {"notes": ["Another structure of this formula, one from Alexandria in space group I4/mcm, lies 5 meV per atom below the crystal, which counts as a tie, and its volume is about 2% smaller.", "No lower state came from starting with parallel spins."]}, "run_times": {"relaxation_and_ground_state": ["The learned potential PET-MAD, first guess at the structure, which DFT may not use (16 atoms): 14 s on 4 vCPUs (AMD EPYC).", "Our DFT code, r²SCAN single point, 5 runs (16 atoms): from 22 s (175 k-points, light settings) to 43 s (441 k-points) on 4 vCPUs (Intel Xeon), summing to 2.6 min.", "Our DFT code, r²SCAN relaxation, 2 runs (16 atoms): 7 s (441 k-points, 4 steps) and 11 s (175 k-points, 6 steps) on 16 vCPUs.", "Our DFT code, r²SCAN single point with band energies (16 atoms, 175 k-points, bands at 96 k-points): 7 s on 16 vCPUs (AMD EPYC).", "Our DFT code, r²SCAN single point with density of states (16 atoms, 96 k-points, 768-point k-mesh for the density of states): 11 s on 16 vCPUs (Intel Xeon).", "Our DFT code, r²SCAN+SOC single point with density of states (16 atoms, 96 k-points, 768-point k-mesh for the density of states): 43 s on 16 vCPUs (Intel Xeon).", "Together these used 33 vCPU-minutes."]}}